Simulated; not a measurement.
{"formula": "LiTaO3", "space_group": "P4mm", "property": "phonon spectrum", "method": {"name": "harmonic phonons by finite displacements in r²SCAN", "program": "Our DFT code for the forces and phonopy 4.13 for the interpolation, with our own scripts for the force constants and sums", "known_error": "In our tests of r²SCAN, 11 of 136 crystals with a measured structure had an imaginary mode, and in 7 crystals whose lowest mode was at 20i to 73i cm⁻¹, VASP's lay within 9 cm⁻¹ of it."}, "notes": ["The force constants are from frozen waves at 10 distinct wavevectors, on a superlattice that is at least 13 Å across.", "The LO–TO splitting is from Born charges and ε∞ found by perturbation theory in our DFT code with r²SCAN.", "The optical frequencies at Γ are without the shift of the longitudinal modes.", "The zone's boundary is listed only where a wave doubles the cell.", "The dispersion's lines are in the reciprocal axes of the conventional cell, and run from Γ up to the wave that doubles the primitive cell. A point with * is interpolated, which is least sure for the lowest branches, and can make a real mode imaginary. At ζ = 0 the longitudinal modes have their shift for that direction.", "A negative frequency is an imaginary one.", "The values leave out spin–orbit coupling.", "The remaining notes are on the crystal's structure and ground state.", "The gap in r²SCAN is typically 20 to 30% too narrow, by our tests."], "caution": "Some of these results are doubtful; see the notes after them.", "structure": {"cell": {"a": 3.916, "c": 4.022}, "sites": [["Li", "1a", 0, 0, 0], ["Ta", "1b", 0.5, 0.5, 0.2644], ["O", "1b", 0.5, 0.5, 0.7168], ["O", "2c", 0.5, 0, 0.1911]], "relaxed_in": "r²SCAN", "starting_structure": "a calculated one from the Open Quantum Materials Database"}, "values": {"has_imaginary_modes": true, "most_imaginary_frequency_cm-1": -83, "most_imaginary_at": "A", "highest_frequency_cm-1": 986, "optical_frequencies_at_gamma_cm-1": [195, 195, 219, 219, 227, 278, 306, 306, 327, 614, 614, 717], "highest_longitudinal_frequency_at_gamma_cm-1": 927, "frequencies_at_zone_boundary_cm-1": {"A": [-83, -83, 26, 204, 208, 208, 246, 364, 364, 437, 437, 467, 635, 752, 986], "R": [-72, 93, 175, 193, 245, 284, 300, 302, 331, 379, 396, 436, 574, 737, 969], "M": [23, 121, 183, 183, 209, 240, 240, 312, 312, 438, 438, 471, 650, 699, 935], "Z": [53, 53, 181, 200, 200, 251, 270, 270, 286, 319, 319, 470, 602, 602, 959], "X": [74, 74, 145, 216, 232, 268, 298, 300, 326, 337, 355, 429, 586, 708, 903]}, "dispersion_cm-1": {"(ζ, 0, 0)": {"ζ = 0": [0, 0, 0, 195, 219, 219, 227, 278, 302, 306, 327, 404, 614, 717, 882], "ζ = 1/8*": [32, 41, 76, 207, 208, 231, 241, 281, 305, 309, 328, 409, 611, 716, 890], "ζ = 1/4*": [57, 63, 127, 205, 220, 255, 272, 288, 304, 318, 335, 418, 602, 713, 904], "ζ = 3/8*": [71, 71, 143, 219, 222, 264, 297, 299, 319, 322, 348, 426, 592, 709, 906], "ζ = 1/2": [74, 74, 145, 216, 232, 268, 298, 300, 326, 337, 355, 429, 586, 708, 903]}, "(ζ, ζ, 0)": {"ζ = 0": [0, 0, 0, 195, 219, 219, 227, 278, 302, 306, 327, 404, 614, 717, 882], "ζ = 1/8*": [45, 74, 90, 214, 216, 224, 258, 283, 297, 319, 329, 420, 620, 715, 890], "ζ = 1/4": [84, 125, 134, 191, 225, 239, 270, 294, 308, 355, 367, 448, 637, 708, 908], "ζ = 3/8*": [104, 111, 166, 176, 216, 241, 254, 305, 310, 413, 418, 466, 648, 701, 926], "ζ = 1/2": [23, 121, 183, 183, 209, 240, 240, 312, 312, 438, 438, 471, 650, 699, 935]}, "(0, 0, ζ)": {"ζ = 0": [0, 0, 0, 195, 195, 219, 219, 237, 278, 306, 306, 444, 614, 614, 927], "ζ = 1/8*": [22, 22, 70, 198, 198, 226, 226, 240, 280, 307, 307, 448, 612, 612, 939], "ζ = 1/4*": [39, 39, 127, 203, 203, 244, 244, 246, 283, 310, 310, 456, 608, 608, 957], "ζ = 3/8*": [49, 49, 166, 202, 202, 250, 263, 263, 285, 316, 316, 466, 604, 604, 961], "ζ = 1/2": [53, 53, 181, 200, 200, 251, 270, 270, 286, 319, 319, 470, 602, 602, 959]}}, "density_of_states": {"bin_width_cm-1": 50, "percent_of_modes": [1, 7, 8, 8, 16, 9, 13, 7, 8, 2, 0, 1, 6, 1, 6, 0, 0, 0, 3, 3], "percent_imaginary": 0.7}, "mean_frequency_cm-1": null, "zero_point_energy_meV_per_atom": null, "vibrational_entropy_J_per_K_mol_atoms": null, "isochoric_heat_capacity_J_per_K_mol_atoms": null}, "ground_state": {"method": "r²SCAN", "program": "our DFT code", "energy_above_hull_meV_per_atom": 93, "magnetic_order": "none"}, "notes_on_the_results": {"notes": ["There are imaginary modes at 2 of the 10 wavevectors that were calculated. The lowest calculated mode is 83i cm⁻¹ at A. It has 91% of its kinetic energy on O. O moves furthest. So the crystal would distort at 0 K, unless zero-point motion prevents it. Heat can make such a structure stable, which harmonic phonons can't show.", "The sums over the modes don't count as values, since they need every mode to be real. With every imaginary mode, which is 0.7% of all, taken as a real one of the same size, the sums over the zone give a mean frequency of 355 cm⁻¹, a zero-point energy of 66.1 meV per atom, and at 298 K an entropy of 20.5 and a heat capacity of 19.2 J/(K·mol of atoms). The lowest gap in the spectrum runs from 471 to 574 cm⁻¹.", "The remaining notes are on the crystal's structure and ground state.", "The crystal lies 93 meV per atom above another structure of this formula, a measured one (COD 2101846) in space group R3c."]}, "run_times": {"this_property": ["Our DFT code, r²SCAN single point, 29 runs: from 9 s (5 atoms, 256 k-points) to 29 s (10 atoms, 128 k-points) on 4 vCPUs (Intel Xeon), summing to 8.2 min.", "Our DFT code, r²SCAN single point, 28 runs (20 atoms, 64 k-points): 5 to 20 s each on 16 vCPUs, summing to 4.9 min.", "Our DFT code, r²SCAN DFPT permittivity and Born charges with their ground state (5 atoms, 128 k-points, further k-points of its own for the field's response): 16 s on 4 vCPUs (Intel Xeon).", "phonopy, phonon spectrum and thermal properties from given force constants (5 atoms): 2 s on 4 vCPUs (Intel Xeon).", "phonopy, phonon density of states from given force constants (5 atoms): 2 s on 4 vCPUs (Intel Xeon).", "phonopy, phonon dispersion from given force constants (5 atoms): 1 s on 4 vCPUs (Intel Xeon).", "Together these used 1.9 vCPU-hours."]}}